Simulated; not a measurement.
{"formula": "K2GaB5O10·4H2O", "space_group": "C222_1", "property": "phonon spectrum", "method": {"name": "harmonic phonons by finite displacements in r²SCAN", "program": "Our DFT code for the forces and phonopy 4.13 for the interpolation, with our own scripts for the force constants and sums", "known_error": "In our tests of r²SCAN, 11 of 136 crystals with a measured structure had an imaginary mode, and in 7 crystals whose lowest mode was at 20i to 73i cm⁻¹, VASP's lay within 9 cm⁻¹ of it."}, "notes": ["The force constants are from frozen waves at 6 distinct wavevectors, on a superlattice that is at least 13 Å across.", "The LO–TO splitting is from Born charges and ε∞ found by perturbation theory in our DFT code with r²SCAN.", "The optical frequencies at Γ are without the shift of the longitudinal modes.", "The zone's boundary is listed only where a wave doubles the cell.", "The dispersion's lines are in the reciprocal axes of the conventional cell, and run from Γ up to the wave that doubles the primitive cell. A point with * is interpolated, which is least sure for the lowest branches, and can make a real mode imaginary. At ζ = 0 the longitudinal modes have their shift for that direction. Only the lowest and the highest modes are listed, and … stands for the rest.", "A negative frequency is an imaginary one.", "Wavevectors q are in the reciprocal axes of the conventional cell.", "The remaining notes are on the crystal's structure and ground state.", "The gap in r²SCAN is typically 20 to 30% too narrow, by our tests."], "caution": "Some of these results are doubtful; see the notes after them.", "values": {"has_imaginary_modes": true, "most_imaginary_frequency_cm-1": -94, "most_imaginary_at": "q = (1, 0, 0)", "highest_frequency_cm-1": 3783, "optical_frequencies_at_gamma_cm-1": [-85, -76, -46, -43, 21, 44, 49, 56, 67, 68, 71, 74, 75, 80, 82, 92, 94, 95, 96, 98, 101, 101, 104, 109, 110, 110, 116, 117, 118, 121, 125, 128, 134, 135, 141, 142, 143, 148, 151, 153, 157, 159, 164, 168, 173, 177, 178, 191, 192, 199, 202, 202, 209, 213, 221, 231, 242, 244, 250, 252, 263, 273, 275, 310, 310, 315, 316, 317, 328, 368, 368, 391, 407, 413, 421, 424, 431, 432, 452, 456, 478, 478, 478, 480, 512, 515, 528, 539, 547, 580, 587, 588, 588, 625, 625, 625, 627, 648, 650, 670, 677, 677, 685, 686, 695, 699, 706, 706, 713, 715, 719, 726, 726, 729, 730, 759, 759, 766, 766, 820, 832, 844, 854, 856, 865, 943, 943, 945, 946, 961, 966, 1059, 1070, 1076, 1077, 1088, 1100, 1231, 1232, 1234, 1237, 1311, 1348, 1360, 1362, 1388, 1390, 1392, 1394, 1434, 1487, 1492, 1492, 1595, 1598, 1600, 1607, 1615, 1630, 1638, 1643, 3390, 3394, 3395, 3399, 3641, 3641, 3652, 3653, 3706, 3710, 3743, 3746, 3778, 3780, 3780, 3780], "highest_longitudinal_frequency_at_gamma_cm-1": 3783, "frequencies_at_zone_boundary_cm-1": {"q = (1, 0, 0)": [-94, -78, -61, -45, -13, 37, 42, 54, 56, 63, 63, 66, 75, 76, 76, 81, 82, 90, 90, 94, 98, 100, 101, 102, 103, 103, 109, 110, 111, 112, 117, 118, 126, 130, 130, 132, 137, 143, 144, 147, 147, 153, 158, 161, 168, 169, 171, 174, 184, 185, 188, 191, 196, 199, 203, 206, 216, 228, 234, 237, 238, 247, 253, 259, 294, 300, 300, 301, 314, 316, 318, 319, 361, 363, 385, 401, 410, 423, 430, 430, 431, 452, 463, 463, 464, 466, 467, 512, 528, 541, 547, 551, 586, 587, 591, 598, 625, 631, 632, 633, 652, 653, 674, 677, 678, 683, 687, 692, 692, 696, 700, 708, 711, 712, 725, 730, 734, 735, 763, 763, 767, 767, 820, 821, 845, 855, 858, 868, 950, 950, 954, 955, 965, 967, 1060, 1061, 1076, 1077, 1082, 1082, 1242, 1244, 1268, 1272, 1317, 1319, 1357, 1358, 1382, 1384, 1429, 1435, 1454, 1467, 1488, 1489, 1588, 1596, 1605, 1615, 1615, 1628, 1637, 1642, 3386, 3389, 3404, 3406, 3641, 3641, 3652, 3654, 3706, 3707, 3743, 3745, 3778, 3779, 3780, 3781], "q = (1, 0, 1/2)": [-84, -84, -58, -58, 27, 27, 44, 44, 62, 62, 67, 67, 72, 72, 82, 82, 88, 88, 90, 90, 96, 96, 98, 98, 108, 108, 110, 110, 110, 110, 116, 116, 126, 126, 133, 133, 137, 137, 145, 145, 148, 148, 164, 164, 170, 170, 177, 177, 186, 186, 187, 187, 197, 197, 206, 206, 221, 221, 236, 236, 241, 241, 257, 257, 296, 296, 300, 300, 316, 316, 319, 319, 362, 362, 389, 389, 422, 422, 430, 430, 436, 436, 463, 463, 464, 464, 490, 490, 543, 543, 544, 544, 588, 588, 592, 592, 628, 628, 633, 633, 653, 653, 675, 675, 682, 682, 688, 688, 695, 695, 705, 705, 711, 711, 727, 727, 735, 735, 763, 763, 767, 767, 820, 820, 849, 849, 864, 864, 951, 951, 954, 954, 966, 966, 1060, 1060, 1076, 1076, 1082, 1082, 1244, 1244, 1270, 1270, 1318, 1318, 1358, 1358, 1383, 1383, 1432, 1432, 1461, 1461, 1488, 1488, 1592, 1592, 1608, 1608, 1623, 1623, 1640, 1640, 3388, 3388, 3405, 3405, 3641, 3641, 3653, 3653, 3706, 3706, 3744, 3744, 3779, 3779, 3780, 3780], "q = (1/2, 1/2, 1/2)": [-78, -78, -51, -51, 35, 35, 47, 47, 56, 56, 64, 64, 69, 69, 72, 72, 85, 85, 86, 86, 96, 96, 101, 101, 104, 104, 108, 108, 114, 114, 120, 120, 131, 131, 135, 135, 138, 138, 145, 145, 147, 147, 157, 157, 166, 166, 170, 170, 182, 182, 189, 189, 196, 196, 209, 209, 215, 215, 235, 235, 250, 250, 261, 261, 289, 289, 301, 301, 316, 316, 323, 323, 365, 365, 393, 393, 422, 422, 431, 431, 436, 436, 464, 464, 477, 477, 490, 490, 536, 536, 542, 542, 587, 587, 590, 590, 625, 625, 635, 635, 650, 650, 673, 673, 682, 682, 692, 692, 698, 698, 705, 705, 716, 716, 726, 726, 734, 734, 761, 761, 767, 767, 824, 824, 848, 848, 863, 863, 944, 944, 955, 955, 965, 965, 1063, 1063, 1077, 1077, 1087, 1087, 1233, 1233, 1264, 1264, 1324, 1324, 1360, 1360, 1391, 1391, 1409, 1409, 1460, 1460, 1496, 1496, 1595, 1595, 1604, 1604, 1626, 1626, 1641, 1641, 3391, 3391, 3402, 3402, 3641, 3641, 3653, 3653, 3707, 3707, 3744, 3744, 3779, 3779, 3781, 3781], "q = (1/2, 1/2, 0)": [-77, -73, -62, -43, 16, 27, 41, 49, 52, 59, 61, 63, 71, 71, 77, 80, 80, 82, 87, 91, 92, 95, 96, 101, 104, 110, 110, 111, 114, 117, 120, 121, 126, 128, 132, 132, 135, 138, 142, 143, 149, 153, 155, 160, 165, 168, 169, 171, 178, 179, 181, 192, 195, 202, 207, 211, 218, 220, 230, 240, 245, 249, 258, 262, 290, 290, 299, 307, 316, 316, 321, 322, 364, 365, 390, 401, 411, 425, 426, 432, 438, 451, 460, 464, 466, 477, 478, 508, 529, 539, 540, 547, 585, 588, 588, 594, 625, 625, 634, 635, 651, 651, 672, 673, 681, 683, 688, 696, 697, 700, 701, 708, 714, 717, 724, 728, 732, 736, 761, 761, 767, 767, 823, 824, 845, 854, 858, 866, 943, 944, 954, 957, 964, 965, 1061, 1064, 1076, 1077, 1086, 1087, 1233, 1233, 1261, 1271, 1316, 1326, 1358, 1363, 1390, 1392, 1407, 1413, 1456, 1462, 1489, 1503, 1591, 1598, 1603, 1608, 1618, 1632, 1639, 1642, 3388, 3393, 3401, 3403, 3641, 3641, 3652, 3653, 3706, 3709, 3743, 3746, 3779, 3779, 3781, 3781], "q = (0, 0, 1/2)": [-66, -66, -37, -37, 27, 27, 31, 31, 56, 56, 64, 64, 71, 71, 77, 77, 88, 88, 89, 89, 94, 94, 99, 99, 102, 102, 106, 106, 111, 111, 120, 120, 122, 122, 132, 132, 139, 139, 146, 146, 151, 151, 153, 153, 168, 168, 172, 172, 188, 188, 194, 194, 202, 202, 207, 207, 223, 223, 227, 227, 256, 256, 264, 264, 274, 274, 304, 304, 319, 319, 326, 326, 368, 368, 397, 397, 421, 421, 431, 431, 436, 436, 476, 476, 479, 479, 499, 499, 525, 525, 543, 543, 584, 584, 588, 588, 625, 625, 627, 627, 649, 649, 674, 674, 683, 683, 691, 691, 702, 702, 709, 709, 719, 719, 727, 727, 728, 728, 759, 759, 766, 766, 833, 833, 848, 848, 862, 862, 943, 943, 946, 946, 963, 963, 1069, 1069, 1076, 1076, 1102, 1102, 1232, 1232, 1236, 1236, 1353, 1353, 1362, 1362, 1388, 1388, 1394, 1394, 1484, 1484, 1492, 1492, 1598, 1598, 1601, 1601, 1623, 1623, 1641, 1641, 3395, 3395, 3399, 3399, 3641, 3641, 3652, 3652, 3710, 3710, 3746, 3746, 3778, 3778, 3782, 3782]}, "dispersion_cm-1": {"(ζ, 0, 0)": {"ζ = 0": [-85, -76, -46, -30, 0, 0, 0, 21, 44, 49, 60, 67, 68, 71, 74, 75, 80, "…", 3749, 3778, 3780, 3780, 3781], "ζ = 1/2*": [-88, -72, -57, -43, -22, 35, 45, 47, 57, 60, 63, 66, 68, 74, 77, "…", 3743, 3747, 3779, 3779, 3780, 3781], "ζ = 1": [-94, -78, -61, -45, -13, 37, 42, 54, 56, 63, 63, 66, 75, 76, 76, "…", 3745, 3778, 3779, 3780, 3781]}, "(0, ζ, 0)": {"ζ = 0": [-85, -76, -43, 0, 0, 0, 21, 31, 44, 49, 56, 67, 68, 71, 74, 75, 80, "…", 3743, 3746, 3778, 3780, 3780, 3783], "ζ = 1/2*": [-86, -76, -51, -17, -6, 34, 43, 50, 57, 62, 65, 69, 70, 73, 74, "…", 3745, 3778, 3779, 3781, 3781], "ζ = 1": [-94, -78, -61, -45, -13, 37, 42, 54, 56, 63, 63, 66, 75, 76, 76, "…", 3745, 3778, 3779, 3780, 3781]}, "(0, 0, ζ)": {"ζ = 0": [-79, -46, -43, -34, 0, 0, 0, 41, 49, 56, 67, 68, 68, 71, 75, 75, 82, "…", 3746, 3778, 3780, 3780, 3783], "ζ = 1/4*": [-75, -54, -40, -34, 14, 18, 29, 38, 49, 57, 63, 66, 68, 70, 76, "…", 3746, 3778, 3779, 3781, 3783], "ζ = 1/2": [-66, -66, -37, -37, 27, 27, 31, 31, 56, 56, 64, 64, 71, 71, 77, 77, 88, 88, 89, 89, 94, 94, 99, 99, 102, 102, 106, 106, 111, 111, "…", 3653, 3653, 3709, 3709, 3746, 3746, 3778, 3778, 3782, 3782]}}, "density_of_states": {"bin_width_cm-1": 200, "percent_of_modes": [27, 12, 11, 14, 7, 3, 6, 4, 3, 0, 0, 0, 0, 0, 0, 0, 1, 1, 7], "percent_imaginary": 2.3}, "mean_frequency_cm-1": null, "zero_point_energy_meV_per_atom": null, "vibrational_entropy_J_per_K_mol_atoms": null, "isochoric_heat_capacity_J_per_K_mol_atoms": null}, "structure": {"cell": {"a": 10.055, "b": 9.466, "c": 13.74}, "sites": [["K", "8c", 0.2284, 0.1633, 0.3908], ["Ga", "4b", 0, 0.8777, 0.25], ["H", "8c", -0.012, 0.0621, 0.5363], ["H", "8c", 0.0434, 0.4049, 0.2031], ["H", "8c", 0.055, 0.3721, 0.0417], ["H", "8c", 0.159, 0.2992, 0.1097], ["B", "4a", 0.314, 0, 0], ["B", "8c", 0.0949, 0.3199, 0.6155], ["B", "8c", 0.2261, 0.0265, 0.1696], ["O", "4a", 0.9534, 0, 0], ["O", "4b", 0, 0.3442, 0.25], ["O", "8c", -0.0008, 0.2257, 0.6372], ["O", "8c", 0.0988, 0.3795, 0.5249], ["O", "8c", 0.14, 0.386, 0.0756], ["O", "8c", 0.147, 0.0096, 0.7556], ["O", "8c", 0.1901, 0.3566, 0.6848], ["O", "8c", 0.2307, 0.0414, 0.9177]], "relaxed_in": "r²SCAN", "starting_structure": "a measured one from the Crystallography Open Database"}, "ground_state": {"method": "r²SCAN", "program": "our DFT code", "energy_above_hull_meV_per_atom": 20, "magnetic_order": "none"}, "notes_on_the_results": {"notes": ["There are imaginary modes at 6 of the 6 wavevectors that were calculated. The lowest calculated mode is 94i cm⁻¹ at the zone-boundary point q = (1, 0, 0). It has 51% of its kinetic energy on H and 47% on O. H moves furthest. So the crystal would distort at 0 K, unless zero-point motion prevents it. Heat can make such a structure stable, which harmonic phonons can't show.", "The sums over the modes don't count as values, since they need every mode to be real. With every imaginary mode, which is 2.3% of all, taken as a real one of the same size, the sums over the zone give a mean frequency of 837 cm⁻¹, a zero-point energy of 155.7 meV per atom, and at 298 K an entropy of 17.0 and a heat capacity of 13.9 J/(K·mol of atoms). The lowest gap in the spectrum runs from 339 to 361 cm⁻¹.", "The remaining notes are on the crystal's structure and ground state.", "The crystal's relaxation moved far from the starting structure.", "Its cell's b ends 9% shorter than in the measured structure from which it began, which is beyond the usual error."]}, "run_times": {"this_property": ["Our DFT code, r²SCAN single point, 412 runs: from 20 s (60 atoms, 32 k-points) to 2.9 min (120 atoms, 16 k-points) on 16 vCPUs, summing to 5.9 h.", "Our DFT code, r²SCAN DFPT permittivity and Born charges with their ground state (60 atoms, 16 k-points, further k-points of its own for the field's response): 48 s on 16 vCPUs (Intel Xeon).", "phonopy, phonon spectrum and thermal properties from given force constants (60 atoms): 21 s on 4 vCPUs (AMD EPYC).", "phonopy, phonon density of states from given force constants (60 atoms): 7 s on 4 vCPUs (AMD EPYC).", "phonopy, phonon dispersion from given force constants (60 atoms): 3 s on 4 vCPUs (AMD EPYC).", "Together these used 94 vCPU-hours."]}}